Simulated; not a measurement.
{"formula": "Li2TlIO6", "space_group": "R3", "property": "relaxed structure and formation energy", "method": {"name": "r²SCAN", "program": "our DFT code", "known_error": "On oxides and halides in our tests, it missed measured formation enthalpies by 0.07 eV per atom and volumes by 1% on average. Its competing phases and elements may have used any of our builds. Put on one zero, their energies agreed within 0.13 meV per atom in nine of ten, but about one magnetic run in fifty ended in another state."}, "notes": ["A learned potential took the relaxation's first steps, and DFT finished it. No distortion of lower symmetry was looked for, except any that an order of spins or orbitals brings, so the crystal may be unstable against one.", "The values with spin–orbit coupling rest on a further run, with no atom moved. All the others leave it out. In our tests on six compounds, our DFT code and VASP differed by 0.01 eV per atom on average in the coupling's effect on the formation energy.", "The hull is built from a list of measured and predicted phases of these elements, in the same method. Most of those were relaxed by a learned potential and then loosely by DFT, which in a few left the potential's cell as it was.", "Without spin–orbit coupling, which lowers free atoms of Tl, Pb, Bi and Po, the cohesive energy is too high.", "A label such as Li1 counts that element's sites, in the structure's order.", "The formation energy is relative to bcc Li, hcp Tl, solid I₂ and O₂ molecules.", "Our list of phases has no other structure of this formula, so none was compared.", "The gap in r²SCAN is typically 20 to 30% too narrow, by our tests."], "values": {"formation_energy_eV_per_atom": -1.069, "energy_above_hull_meV_per_atom": 19, "cohesive_energy_eV_per_atom": 3.42, "band_gap_eV": 1.48, "gap_is_direct": false, "least_direct_gap_eV": 1.7, "density_g_per_cm3": 6.61, "volume_Å3_per_atom": 11.08, "magnetic_order": "none", "formation_energy_with_spin_orbit_eV_per_atom": -1.049, "band_gap_with_spin_orbit_eV": 1.49, "least_direct_gap_with_spin_orbit_eV": 1.71, "dimensions_of_bonding": 3, "is_polar": true, "nearest_neighbours_Å": {"I–O": 1.87, "Li–O": 1.95, "Tl–O": 2.19}, "neighbours": {"Li1": "6 O (3 at 1.95 and 3 at 2.27 Å) [LiO₆ octahedron, uneven bonds, angles 75 to 107°]", "Li2": "6 O (3 at 2.00 and 3 at 2.36 Å) [LiO₆ octahedron, uneven bonds, angles 66 to 108°]", "Tl": "6 O (3 at 2.19 and 3 at 2.35 Å) [TlO₆ octahedron, angles 81 to 101°]", "I": "6 O (3 at 1.87 and 3 at 1.90 Å) [IO₆ octahedron, angles 86 to 95°]", "O1": "1 I at 1.87 Å, 2 Li at 2.00 and 2.27 Å and 1 Tl at 2.35 Å", "O2": "1 I at 1.90 Å, 2 Li at 1.95 and 2.36 Å and 1 Tl at 2.19 Å"}, "shortest_distances_of_other_pairs_Å": {"Li–Tl": 2.97, "Li–Li": 3.69}, "lowest_mixture_of_other_formulas": [{"formula": "Li5IO6", "space_group": "P3_112", "share_of_atoms": 0.35, "formation_energy_eV_per_atom": -1.684, "structure_is_from": "the Materials Project"}, {"formula": "Tl6IO12", "space_group": "R-3", "share_of_atoms": 0.317, "formation_energy_eV_per_atom": -0.712, "structure_is_from": "Alexandria"}, {"formula": "LiIO3", "space_group": "P4_2/n", "share_of_atoms": 0.271, "formation_energy_eV_per_atom": -1.0, "structure_is_from": "the Materials Project"}, {"formula": "O2", "space_group": "C2/m", "share_of_atoms": 0.062, "formation_energy_eV_per_atom": -0.028, "structure_is_from": "the Materials Project"}], "energy_above_that_mixture_meV_per_atom": 19}, "structure": {"cell": {"a": 5.224, "c": 14.068}, "sites": [["Li", "3a", 0, 0, 0], ["Li", "3a", 0, 0, 0.4845], ["Tl", "3a", 0, 0, 0.2109], ["I", "3a", 0, 0, 0.6984], ["O", "9b", 0.0134, 0.3125, 0.768], ["O", "9b", 0.0191, 0.7247, 0.6145]], "relaxed_in": "r²SCAN", "before_relaxation": {"source": "a calculated one from the Alexandria database", "space_group": "R3", "cell": {"a": 5.314, "c": 14.245}, "sites": [["Li", "3a", 0, 0, 0], ["Li", "3a", 0, 0, 0.4852], ["Tl", "3a", 0, 0, 0.2106], ["I", "3a", 0, 0, 0.6973], ["O", "9b", 0.0148, 0.3137, 0.7661], ["O", "9b", 0.0191, 0.7263, 0.6126]]}}, "notes_on_the_results": {"notes": ["Through its 6 O, Li1 shares a face with 1 Tl, edges with 3 I, and corners with 6 Li (Li–O–Li 120 to 133°) and 3 Tl. Through its 6 O, Li2 shares a face with 1 I, edges with 3 Tl, and corners with 6 Li (Li–O–Li 120 to 133°) and 3 I. Through its 6 O, Tl shares a face with 1 Li, edges with 3 Li, and corners with 3 Li and 6 I. Through its 6 O, I shares a face with 1 Li, edges with 3 Li, and corners with 3 Li and 6 Tl.", "No moments survive from a start with parallel spins.", "The band gap is indirect, from the zone-boundary point k = (0, 0.5, 1) to Γ. The least direct gap lies at Γ. Here k is in the reciprocal axes of the conventional cell."]}, "run_times": {"relaxation_and_ground_state": ["The learned potential PET-MAD, first guess at the structure, which DFT may not use (10 atoms): 15 s on 4 vCPUs (AMD EPYC).", "Our DFT code, r²SCAN single point, 3 runs (10 atoms): from 11 s (4×4×4 k-mesh) to 17 s (7×7×7 k-mesh) on 4 vCPUs (Intel Xeon), summing to 43 s.", "Our DFT code, r²SCAN relaxation (10 atoms, 98 k-points, 7 steps): 20 s on 4 vCPUs (Intel Xeon).", "Our DFT code, r²SCAN single point with band energies, 2 runs (10 atoms, 98 k-points): 11 s (bands at 10 k-points) and 18 s (bands at 91 k-points) on 4 vCPUs (Intel Xeon).", "Our DFT code, r²SCAN+SOC single point with band energies (10 atoms, 4×4×4 k-mesh, bands at 10 k-points): 21 s on 4 vCPUs (Intel Xeon).", "Together these used 8.5 vCPU-minutes."]}}